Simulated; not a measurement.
{"material": "amorphous Sn₈Te₈₅S₇", "nominal_atomic_percent": {"S": 7.0, "Sn": 8.0, "Te": 85.0}, "how_its_cells_were_made": "A learned potential (a NEP) cooled 6 melts of about 100 atoms (starting temperature 1200 K) at 0.7 to 2.1 K/ps, under 0.3 GPa, and another, PET-MAD, annealed them. VASP, in r²SCAN+rVV10 without spin, then relaxed each glass's atoms and volume at 0 K. The melts were cooled under a load, which was chosen to bring six trial glasses near their measured densities. So fast a quench leaves more disorder than a real glass has, and the composition may really crystallise or unmix.", "cells": 6, "density": {"method": "The volume that VASP's r²SCAN+rVV10 gave after the learned potential's quench.", "known_error": "It was about 4% under the measured density in 32 chalcogenide glasses and films.", "g_per_cm3": 5.7}, "thermal_conductivity": {"method": "Calculated by the harmonic theory of Allen and Feldman, in r²SCAN+rVV10 without spin, by our plane-wave PAW DFT code. That relaxed each cell's atoms again at its volume, to 0.003 eV/Å, and found its force constants by perturbation theory, at 300 eV and Γ. They were interpolated to 4×4×4 wavevectors. The long-ranged forces of the Born charges are left out in every cell, where the filled and empty levels at that k-point, which may be a defect's, lie within 0.5 eV, and the levels there are smeared by 0.05 eV. A mode's diffusivity sums its couplings to the others by the heat flux, and we gave that sum's delta function a Gaussian's standard deviation of 0.25 to 0.27 meV, which is four spacings of the lower half of the modes. The modes have Bose–Einstein statistics, and the structure is frozen at every temperature. Anharmonicity, the long free paths of sound waves, any electrons' heat and a film's interfaces are left out.", "known_error": "It usually reads low, and it failed its check on changes. For about 35 chalcogenide glasses and films at room temperature, it gave a median of about 0.75 of the measured value, and 0.6 to 1.15 for eight in ten. Most bulk selenides read about 0.7, as did Ge₂Sb₂Te₅, the best-measured film, while one laboratory's films and two Te-rich glasses mostly read high. It followed the changes among bulk Ge–Ga–Se glasses, but among like tellurides it did worse than assuming none. Other temperatures are unchecked, and many such glasses soften or crystallise below 600 K.", "numerical_tests": "In tests on about ten chalcogenide cells, another k-point moved the value at 300 K by up to 4%, and the recommended 500 eV by about 1% at most. Leaving out the Born charges' forces lowered it by 2 to 6%. VASP's force constants, with our own sum, gave 7% more in one cell. Twice the atoms moved GeSe₂'s by −1 ± 3%.", "cautions": ["Some of these results are doubtful; see the notes after them."], "at_300_k_w_per_m_k": 0.147, "its_standard_error_over_the_cells": 0.005, "by_cell_at_300_k_w_per_m_k": {"1": 0.139, "2": 0.146, "3": 0.147, "4": 0.132, "5": 0.163, "6": 0.158}, "thermal_diffusivity_at_300_k_mm2_per_s": 0.128, "by_temperature_w_per_m_k": {"100 K": 0.14, "150 K": 0.144, "200 K": 0.146, "250 K": 0.147, "300 K": 0.147, "400 K": 0.148, "500 K": 0.148, "600 K": 0.148}, "notes_on_the_results": {"cautions": ["In cells 1, 3, 4 and 5, some interpolated modes away from Γ are imaginary, and are left out.", "Cell 1: It had an imaginary mode of 2.6 cm⁻¹ at Γ, and was pushed along that and relaxed again."]}}, "minimum_thermal_conductivity": {"method": "Cahill and Pohl's formula, for comparison, with the speeds of sound from Voigt's averages of VASP's r²SCAN+rVV10 elastic constants. For those a learned potential proposed how the ions follow a strain.", "known_error": "It reads high. For about 35 chalcogenides, the value at 300 K was a median 1.3 times the measured one, and 1.1 to 2.1 for eight in ten. Such cells' Young's moduli average about 14% under the measured ones, so the speeds are probably a little low.", "longitudinal_and_transverse_speeds_km_per_s": [2.22, 1.2], "at_300_k_w_per_m_k": 0.24, "at_high_temperature_w_per_m_k": 0.24}, "thermodynamics": {"method": "Our harmonic sums over the same r²SCAN+rVV10 modes of our DFT code, at constant volume.", "known_error": "They weren't checked against measurements. They leave out anharmonicity, expansion, the glass transition and the configurational entropy.", "heat_capacity_j_per_g_k": {"100 K": 0.174, "150 K": 0.19, "200 K": 0.197, "250 K": 0.201, "300 K": 0.203, "400 K": 0.205, "500 K": 0.206, "600 K": 0.206}, "vibrational_entropy_at_300_k_j_per_k_and_mole_of_atoms": 50.6, "zero_point_energy_mev_per_atom": 17.4}, "vibrations": {"method": "Our sums over the same harmonic r²SCAN+rVV10 modes and Allen–Feldman diffusivities of our DFT code, with the cells pooled. A participation ratio is 1 where all atoms share a mode's energy equally.", "known_error": "They weren't checked against measurements. In four cells of various glasses, VASP's wavenumbers agreed within about 5 cm⁻¹ (root mean square). So small a cell describes the lowest band poorly, and overstates a localised mode's participation ratio.", "columns": ["per cent of the modes", "their mean diffusivity in mm²/s", "per cent of the conductivity at 300 K", "their mean participation ratio at Γ"], "by_wavenumber_per_cm": {"0 to 20": [4.1, 0.465, 15.3, 0.42], "20 to 40": [13.9, 0.258, 28.6, 0.49], "40 to 60": [17.0, 0.177, 24.0, 0.48], "60 to 80": [16.0, 0.126, 16.1, 0.42], "80 to 100": [10.5, 0.074, 6.1, 0.27], "100 to 120": [8.1, 0.058, 3.7, 0.21], "120 to 140": [9.1, 0.047, 3.3, 0.22], "140 to 160": [8.8, 0.031, 2.1, 0.18], "160 to 180": [6.3, 0.015, 0.7, 0.09], "180 to 200": [1.2, 0.002, 0.0, 0.03], "200 to 220": [0.9, 0.001, 0.0, 0.03], "220 to 240": [0.8, 0.001, 0.0, 0.03], "240 to 260": [1.2, 0.002, 0.0, 0.03], "260 to 280": [0.6, 0.001, 0.0, 0.03], "280 to 300": [0.6, 0.001, 0.0, 0.02], "300 to 320": [0.5, 0.0, 0.0, 0.02], "320 to 340": [0.2, 0.0, 0.0, 0.02], "340 to 360": [0.2, 0.0, 0.0, 0.01]}}, "notes_on_the_results": {"remarks": ["2 of the 6 melts showed Bragg peaks at first, and ended amorphous only when cooled again, faster."]}, "run_times": ["r²SCAN+rVV10 relaxation, perturbation theory and Allen–Feldman sums in our DFT code, 6 runs (100 atoms): 3,079 to 6,522 s each on 16 vCPUs (AMD EPYC)."]}